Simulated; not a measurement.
{"formula": "K3CdMn2F9", "space_group": "P-3m1", "property": "orbital make-up of the electronic states", "method": {"name": "r²SCAN+U (U = 1.7 eV on Mn), with Löwdin's projections of the states", "program": "our DFT code", "known_error": "In our tests on eleven compounds of Cr to Ni, VASP's U, which acts on other orbitals than our DFT code's, gave the d states 1 to 9 points more of the valence edge, in one made the lowest empty state another band's, and moved the d states' centre up by up to 0.4 eV and the anion's p down by up to 0.6 in the five where those were compared, while another choice of orbitals often changes a share by 10 to 60% of itself."}, "notes": ["Our DFT code projects the states on free atoms' orbitals, made orthogonal by Löwdin's method, and our own script averages over energy, so counts and shares are approximate.", "A shell's centre is the mean energy of the middle 80% of its filled states, over all its element's atoms, and its marks are the means around their 10% and 90% points. Its count includes its share of the bonds, so a formally empty shell has one too.", "What a shell has below the lowest energy that is counted, as in the 2s bands of N, O and F, is left out, so its count can be short.", "In our tests against measurement (in arXiv:1505.05245 and arXiv:2007.11150), r²SCAN put the d states of Zn and Cd 1.6 to 3.2 eV too high.", "Energies are from the valence-band top, and states are counted down to −12 eV, or −17 for K 3p and Cd 4d. A shell may have gaps between its marks, so its centre is a mean and needn't be a level. Weight in a distant band can pull a mark far out, and the centre too.", "The U lowers the filled states of the shell that it acts on and raises the empty ones, so these figures depend on its size.", "The shares of the highest filled and the lowest empty state are means over any states that are degenerate with them. Those within 0.3 eV can differ, since a flatter band nearby can outweigh that state.", "The remaining notes are on the crystal's structure and ground state.", "In our tests on five chlorides and bromides, the gap in r²SCAN with a U was up to 1.5 eV too narrow. We have tested no fluoride, whose gap may be several eV too narrow.", "r²SCAN+U can choose the wrong magnetic order, or give one to a crystal that really has none."], "caution": "Some of these results are doubtful; see the notes after them.", "structure": {"cell": {"a": 6.017, "c": 7.381}, "sites": [["K", "1a", 0, 0, 0], ["K", "2d", "1/3", "2/3", 0.3316], ["Cd", "1b", 0, 0, 0.5], ["Mn", "2d", "1/3", "2/3", 0.8397], ["F", "3e", 0.5, 0, 0], ["F", "6i", 0.1709, 0.8291, 0.674]], "relaxed_in": "r²SCAN+U (U = 1.7 eV on Mn)", "starting_structure": "a calculated one from the Alexandria database"}, "values": {"filled_shells": {"K 3p": {"electrons_per_atom": 6.0, "centre_eV": -12.9, "lower_mark_eV": -13.0, "upper_mark_eV": -12.8}, "Cd 4d": {"electrons_per_atom": 9.9, "centre_eV": -7.05, "lower_mark_eV": -7.8, "upper_mark_eV": -3.9}, "Mn 3d": {"electrons_per_atom": 5.1, "centre_eV": -1.68, "lower_mark_eV": -5.1, "upper_mark_eV": -0.1}, "F 2p": {"electrons_per_atom": 5.8, "centre_eV": -4.18, "lower_mark_eV": -5.8, "upper_mark_eV": -3.1}}, "shares_within_0.3_eV_of_the_valence_band_top_percent": {"Mn 3d": 71, "F 2p": 25, "Cd 4d": 1, "the rest": 3}, "shares_within_0.3_eV_of_the_conduction_band_bottom_percent": {"F 2p": 4, "the rest": 96}, "shares_of_the_highest_filled_state_percent": {"Mn 3d": 69, "F 2p": 28, "Cd 4d": 1, "the rest": 2}, "shares_of_the_lowest_empty_state_percent": {"F 2p": 2, "the rest": 98}}, "ground_state": {"method": "r²SCAN+U", "program": "our DFT code", "energy_above_hull_meV_per_atom": 11, "magnetic_order": "antiferromagnetic"}, "notes_on_the_results": {"notes": ["The highest energy at which K 3p holds most of the states is −12.81 eV, and the next band begins 4.95 eV above that.", "The rest of the states lies in shells that aren't named, such as most elements' outer s, or in no orbital, as between the atoms. At the conduction-band bottom it is so large that the named shells are a poor description. Most metals' empty p shells aren't projected on, so their neighbours' counts and shares take in part of that weight."]}, "run_times": {"this_property": ["Our DFT code, r²SCAN+U single point with density of states (15 atoms, 100 k-points, 968-point k-mesh for the density of states, spin-polarised): 1.8 min on 16 vCPUs (Intel Xeon)."]}}